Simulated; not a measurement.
{"fragment": "CNH2", "formula": "CH2N", "face": "Al₃Sc(111)", "about": "Part of a network of reactions for the thermal atomic layer deposition of Al3Sc on itself. The slab was cut from the crystal at rev-vdW-DF2's lattice (a = 4.094 Å), and is 7.3 Å thick, with its lowest 50% of atoms held and Al and Sc outermost. In rev-vdW-DF2 it had the lowest surface energy of 9 endings of 5 low-index faces that aren't polar, each in its smallest cell, at chemical potentials midway between those of the film's equilibria with its two neighbouring solids. In rev-vdW-DF2's tests of this slab with Cl, CO and an adatom, a finer k-mesh than the energies' moved an energy of adsorption by up to 0.03 eV (2.3%), a wider cell (where the site was the same) by 0.04 eV (2.8%), and more held layers by 0.11 eV (7.6%), where the percentages are of those energies' mean size.", "method": "Plane-wave PAW DFT. rev-vdW-DF2 made the structures and vibrations, from starts that learned potentials proposed, and r²SCAN+rVV10, optB88-vdW and RPBE are single points on those structures. optB88-vdW is close kin to rev-vdW-DF2, so their agreement shows little, and RPBE has no dispersion, so it binds large fragments too weakly. A star marks what is adsorbed. Each fragment is alone in its cell on a clean face, where a film that grows is crowded and rough. Energies are electronic, with no zero-point energy unless they say so. The slab is Al48Sc16, with its lowest 32 atoms held, in a cell of 1.16 nm² by 22.5 Å, with a dipole correction. Its k-mesh is 2×2 shifted for structures and 3×3 shifted for energies, which are extrapolated from a Gaussian smearing of 0.2 eV. Each energy had a search for lower electronic states. rev-vdW-DF2's also tested for a magnet, and the other methods have spin only where it found one. Free molecules and solids were relaxed in rev-vdW-DF2 too, in cells and meshes of their own, and each method has one cutoff for them and the slab. Atoms count as bonded within 1.22 times the sum of their covalent radii plus 0.1 Å, and hollows of different stacking aren't told apart. Wavenumbers are with the slab held still, so by the reduced mass the stretch of a bond to one of its atoms is too low, by up to about half where that atom is much the lighter.", "search": "The learned potential PET-MAD relaxed 40 starts, which were made by docking it at random sites. It then tried 16 changes to the lowest. Another learned potential relaxed 96 more starts. DFT relaxed 2 of the proposed structures.", "known_errors": ["Against 9 binding energies of H, O and small molecules on Ru, Rh and Ir, derived from measurements, the mean absolute error was 0.33 eV (29% of the mean size) in rev-vdW-DF2, 0.49 (43%) in r²SCAN+rVV10, 0.33 (29%) in optB88-vdW and 0.29 (25%) in RPBE. In rev-vdW-DF2, all of them were too strong. RPBE's error is mostly that of NH₃ and two alkanes, which it binds too weakly or not at all. In rev-vdW-DF2, 7 differences between them of over 0.2 eV (0.61 on average) were 25% off, and 100% had the right sign. So rev-vdW-DF2 missed our pass mark (0.2 eV and 25%, with differences under 50% off and 85% right in sign). Trends between faces are barely tested. No measured case had a halogen, a precursor or a large ligand, or was on Mo or a compound.", "A random 75 early fragments were searched again, about three times as hard and from another seed. In rev-vdW-DF2 that found a state over 0.1 eV lower (3% of a mean formation energy) in 6 of them, by at most 0.8 eV. The larger ones among them had had about 50 to 65 starts on PET-MAD, where later ones have 112."], "formation_energy_eV": {"reaction": "CH4(g) + NH3(g) → CNH2* + 2.5 H2(g)", "rev-vdW-DF2": 1.56, "r²SCAN+rVV10": 1.79, "optB88-vdW": 1.49, "RPBE": 2.3, "range": "0.81 eV, 45% of their mean size (0.30 eV without RPBE)", "signs": "agree"}, "in_rev-vdW-DF2": {"bonded": "C to 2 Al and 1 Sc; N to 1 Sc", "bonds_to_the_slab_Å": {"C1–Al(s)": [1.98, 1.98], "C1–Sc(s)": [2.28], "N2–Sc(s)": [2.29]}, "own_bonds_Å": {"C1–N2": 1.42, "N2–H3": 1.02, "N2–H4": 1.02}, "bader_charge_e": -1.64, "bader_charges_e": {"C1": -1.26, "N2": -1.13, "H3": 0.38, "H4": 0.38}, "work_function_eV": {"clean": 4.43, "with_it": 4.01}, "d_band_centre_of_the_bonded_atoms_when_clean_eV": 1.95, "largest_move_of_a_slab_atom_Å": 0.17, "wavenumbers_cm-1": "183 233 361 412 487 546 710 1112 1114 1573 3349 3433", "poses_and_their_eV_above_it_on_the_structures_mesh": [["C to 2 Al and 1 Sc; N to 1 Sc", 0.0], ["C to 2 Al and 1 Sc; N to 1 Sc", 0.18]], "structure_Å": "C1 0.00 0.00 1.21; N2 0.98 -0.56 2.07; H3 0.70 -1.37 2.63; H4 1.54 0.09 2.62; Sc(s) 1.61 -0.93 -0.10; Al(s) -1.33 -0.97 0.12; Al(s) 0.17 1.64 0.12"}, "run_times": ["a search for a fragment's poses with the learned potential PET-MAD (68 atoms): 145 s on 16 vCPUs (AMD EPYC).", "relaxations with a learned potential, and not DFT (68 atoms): 14 s on one shared H100.", "rev-vdW-DF2 relaxation of a slab, 3 runs (64 to 68 atoms): 17 to 61 s each on 16 vCPUs (AMD EPYC).", "rev-vdW-DF2 single point on a slab, with a search for lower electronic states, 3 runs (64 to 68 atoms): 12 to 203 s each on 16 vCPUs (AMD EPYC).", "r²SCAN+rVV10 single point on a slab, with a search for lower electronic states, 2 runs (64 to 68 atoms): 69 to 120 s each on 16 vCPUs (AMD EPYC).", "optB88-vdW single point on a slab, with a search for lower electronic states, 2 runs (64 to 68 atoms): 29 to 32 s each on 16 vCPUs (AMD EPYC).", "RPBE single point on a slab, with a search for lower electronic states, 2 runs (64 to 68 atoms): 25 to 32 s each on 16 vCPUs (AMD EPYC).", "rev-vdW-DF2 force constants of an adsorbate by finite differences in the DFT code (68 atoms): 256 s on 16 vCPUs (AMD EPYC)."]}